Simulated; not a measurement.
{"conductor": "WC (WC type)", "space_group": "P-6m2 (187)", "shape": "a free-standing wire along [0001]", "atoms_in_the_bare_cut's_repeat": "W19C19", "nominal_diameter_nm_at_r²SCAN's_lattice": 1.33, "series": ["The wires of WC (WC type) along [0001]", "Conductors' bare wires of about 1.25 nm in diameter"], "about": "The ballistic conductance counts the channels that are open along the current, with the atoms at rest. It's the most that this perfect periodic structure could pass, with ideal contacts, and isn't a resistivity: a real line conducts far less once it's longer than a mean free path, and roughness can scatter its surface's states most.", "method": "Plane-wave PAW DFT in VASP, in r²SCAN, PBEsol, RPBE and PBEsol+SOC, at 450 eV, with the datasets C and W_sv, about 11 Å of vacuum and no dipole correction. The structure is r²SCAN's, and in PBEsol and RPBE it's scaled evenly to that method's own bulk volume, without being relaxed again. PBEsol+SOC adds spin–orbit coupling to PBEsol's converged potential, without further self-consistency. The self-consistent run, which gives the work function, has a Gaussian smearing of 0.06 eV, and k-points that span 60 Å or more. In its fixed potential we took the bands and their slopes at 84 k-points in r²SCAN, on a mesh that is 3 times as fine near the Fermi level. Our own script then continued each level linearly across its cell of that mesh, found the chemical potential at 300 K, and averaged the number of open channels over the electrons' energies. The bulk's values are calculated likewise, along the same direction. The nominal diameter and cross-section are those of a cylinder that holds the conductor's atoms at the bulk's mean volume for an atom. The excess energy is at 0 K, over as much of the bulk crystal as its atoms make. 1 fΩ m² is 10⁻¹⁵ Ω m², and one quantum is 77.5 µS.", "structure_found_by": "Of the round cuts of about this diameter through the crystal, we took the one that breaks the fewest bonds for its girth and keeps near the formula, by a count of bonds and not by DFT. It keeps r²SCAN's bulk lattice along its axis, in the shortest repeat. PBEsol relaxed all its atoms, both as cut and from a shaken start with no symmetry. The shaken one ended 2.034 eV lower, and r²SCAN then relaxed that. Longer repeats and other packings weren't searched, so it needn't be the lowest form, and a real wire might reconstruct or break up. r²SCAN's relaxation has 0.1 eV of smearing, and k-points that span 40 Å or more. With those it also tried a start with parallel moments and one with mixed signs. The cell is 0.044 eV lower with moments, so it was relaxed again with them, and the other methods start from those. Each method's final run also started from larger moments, whose state is taken, with no further relaxation, if it's over 3 meV lower. Another magnetic order may be lower still.", "tests": "Our sums gave free electrons' exact conductance within 1% in one, two and three dimensions, but they can miscount at a node or a small gap, usually upwards, unless the mesh there is very fine. Several metals' bulk conductances are within about 1% of those that a second code, our DFT code, gave by another method, and CoSi's and CuAl2's within 3%. A finer mesh moved most tested bulks' by at most about 1%. In six wires, of Cu, Ru, Mo, NiAl, CoSi and NbAs, a cutoff of 600 eV, 5 Å more vacuum or denser k-points in the self-consistent run moved r²SCAN's conductance by at most 1.3%, its excess energy by 0.2% and its work function by 0.09 eV (2%). Two other settings matter more. ", "lab_check": "The conductance hasn't been checked against measurements. The work functions missed our check, on 24 clean faces of ten elements, in films of 1.5 nm or more, against Derry, Kern and Worth's recommended values (as arXiv:1902.07811 quotes them). On average r²SCAN's were 0.28 eV (5.9%) off, PBEsol's 0.20 eV (4.2%) and RPBE's 0.41 eV (8.7%), mostly too low, where our mark was 5%. Their changes between faces were 38 to 43% off, against a mark of 35%, though about 89% had the right sign.", "doubts": ["Some of these results are doubtful; see the notes after them."], "results": {"r²SCAN": {"ballistic_conductance_along": {"[0001]": {"in_quanta_of_2e2_over_h": 9.07, "per_area_of_the_cross_section_per_fOhm_m2": 0.502, "the_bulk's_per_fOhm_m2": 0.221, "over_the_bulk's": 2.27, "quanta_with_the_chemical_potential_shifted_by_eV": {"-0.2": 8.7, "-0.1": 8.44, "+0.1": 9.06, "+0.2": 9.77}, "percent_in_the_up_spin": 53, "conductivity_over_the_bulk's_if_all_states_had_one_lifetime": 1.42}}, "density_of_states_at_the_chemical_potential_per_eV_and_atom_of_the_conductor": 0.368, "the_bulk's_density_of_states": 0.135, "work_function_eV": 4.97, "excess_energy_eV_per_atom": 0.743, "excess_energy_per_nominal_surface_J_m2": 3.8, "moments_in_the_atoms'_spheres_muB": {"least": -0.04, "most": 0.31, "sum": 1.11}}, "PBEsol": {"lengths_scaled_by": 0.9952, "ballistic_conductance_along": {"[0001]": {"in_quanta_of_2e2_over_h": 11.0, "per_area_of_the_cross_section_per_fOhm_m2": 0.617, "the_bulk's_per_fOhm_m2": 0.245, "over_the_bulk's": 2.52, "quanta_with_the_chemical_potential_shifted_by_eV": {"-0.2": 12.2, "-0.1": 10.7, "+0.1": 11.3, "+0.2": 10.6}, "conductivity_over_the_bulk's_if_all_states_had_one_lifetime": 1.67}}, "density_of_states_at_the_chemical_potential_per_eV_and_atom_of_the_conductor": 0.383, "the_bulk's_density_of_states": 0.15, "work_function_eV": 5.01, "excess_energy_eV_per_atom": 0.759, "excess_energy_per_nominal_surface_J_m2": 3.91, "moments_in_the_atoms'_spheres_muB": "none"}, "RPBE": {"lengths_scaled_by": 1.0065, "ballistic_conductance_along": {"[0001]": {"in_quanta_of_2e2_over_h": 11.1, "per_area_of_the_cross_section_per_fOhm_m2": 0.605, "the_bulk's_per_fOhm_m2": 0.229, "over_the_bulk's": 2.65, "quanta_with_the_chemical_potential_shifted_by_eV": {"-0.2": 12.0, "-0.1": 10.6, "+0.1": 11.0, "+0.2": 10.4}, "conductivity_over_the_bulk's_if_all_states_had_one_lifetime": 1.73}}, "density_of_states_at_the_chemical_potential_per_eV_and_atom_of_the_conductor": 0.407, "the_bulk's_density_of_states": 0.151, "work_function_eV": 4.8, "excess_energy_eV_per_atom": 0.654, "excess_energy_per_nominal_surface_J_m2": 3.3, "moments_in_the_atoms'_spheres_muB": "none"}, "PBEsol+SOC": {"lengths_scaled_by": 0.9952, "ballistic_conductance_along": {"[0001]": {"in_quanta_of_2e2_over_h": 9.98, "per_area_of_the_cross_section_per_fOhm_m2": 0.558, "the_bulk's_per_fOhm_m2": 0.239, "over_the_bulk's": 2.33, "quanta_with_the_chemical_potential_shifted_by_eV": {"-0.2": 10.2, "-0.1": 9.69, "+0.1": 11.2, "+0.2": 10.6}, "conductivity_over_the_bulk's_if_all_states_had_one_lifetime": 1.51}}, "density_of_states_at_the_chemical_potential_per_eV_and_atom_of_the_conductor": 0.414, "the_bulk's_density_of_states": 0.156}}, "agreement_on_the_conductance_per_area": {"[0001]": {"range_across_methods_as_percent_of_their_mean": 20, "it_is": "above the bulk's in every method"}}, "inside_the_wire": {"about": "In r²SCAN. The shares of the conductance along [0001] weigh each state by its projections on the atoms' spheres, which favour d orbitals.", "a_bond_joins_atoms_of_the_ideal_cut_within_A": 2.64, "percent_of_the_bulk's_bonds_lost": 14, "mean_change_in_a_bond's_length_percent": -1.5, "widest_distance_across_between_nuclei_A": 11.8, "percent_of_atoms_that_lost_a_bond": 39, "percent_of_the_conductance_on_those": 69}, "structure_in_r²SCAN": {"repeat_A": [[2.8405, 0.0, 0.0]], "currents'_directions": {"[0001]": [1.0, 0.0, 0.0]}, "atoms_A": [["W", -0.003, 6.19, 10.389], ["C", 1.418, 4.75, 11.246], ["C", 1.417, 7.64, 11.212], ["C", 1.418, 6.168, 8.717], ["W", -0.003, 4.744, 12.935], ["W", -0.003, 3.293, 10.418], ["W", -0.003, 7.668, 12.892], ["W", -0.003, 9.091, 10.363], ["W", -0.003, 4.713, 7.877], ["W", -0.003, 7.601, 7.847], ["C", 1.417, 6.212, 13.748], ["C", 1.418, 3.265, 8.737], ["C", 1.418, 9.066, 8.679], ["C", 1.418, 3.289, 13.833], ["C", 1.418, 1.933, 11.282], ["C", 1.418, 9.163, 13.704], ["C", 1.418, 10.554, 11.214], ["C", 1.418, 4.712, 6.185], ["C", 1.418, 7.553, 6.148], ["W", -0.003, 1.894, 12.932], ["W", -0.003, 6.241, 15.444], ["W", -0.003, 10.52, 12.827], ["W", -0.003, 1.768, 7.907], ["W", -0.003, 10.528, 7.816], ["W", -0.003, 6.122, 5.39], ["W", -0.003, 3.434, 15.433], ["W", -0.003, 0.484, 10.388], ["W", -0.003, 9.039, 15.357], ["C", 1.418, 4.753, 16.094], ["C", 1.417, 7.745, 16.047], ["W", -0.003, 11.904, 10.255], ["W", -0.003, 3.206, 5.505], ["C", 1.418, 0.46, 8.895], ["W", -0.003, 9.049, 5.439], ["C", 1.418, 1.965, 6.304], ["C", 1.418, 11.826, 8.789], ["C", 1.418, 10.296, 6.21], ["C", 1.418, 0.521, 12.063]], "their_moments_muB": [0.0, 0.0, 0.0, 0.0, 0.0, 0.0, 0.0, 0.0, 0.01, 0.0, 0.0, 0.0, 0.0, 0.0, 0.0, 0.0, 0.0, 0.0, 0.0, 0.0, 0.02, -0.05, 0.03, 0.06, -0.01, 0.03, 0.02, 0.25, -0.01, -0.03, 0.31, 0.23, 0.0, 0.31, -0.02, -0.04, -0.04, 0.0]}, "notes_on_the_results": {"doubts": ["An atom moved by 1.7 Å from the ideal cut, so this has partly rebuilt itself, and may no longer have the named faces or the crystal's packing.", "It has moments in r²SCAN, unlike the bulk in these runs. r²SCAN tends to overestimate a metal's moments, so they may be too large or spurious.", "The methods differ by over half on the largest moment, which is part of their spread."]}, "run_times": ["r²SCAN relaxation of a bulk crystal, in VASP, 2 runs (2 atoms): 16 to 41 s each on 16 vCPUs (AMD EPYC, Intel Xeon).", "r²SCAN bands of a bulk crystal, in VASP (2 atoms): 1,062 s on 16 vCPUs (AMD EPYC).", "PBEsol relaxation of a bulk crystal, in VASP, 2 runs (2 atoms): 11 to 50 s each on 16 vCPUs (AMD EPYC, Intel Xeon).", "PBEsol bands of a bulk crystal, in VASP (2 atoms): 257 s on 16 vCPUs (AMD EPYC).", "RPBE relaxation of a bulk crystal, in VASP, 2 runs (2 atoms): 10 to 38 s each on 16 vCPUs (AMD EPYC, Intel Xeon).", "RPBE bands of a bulk crystal, in VASP (2 atoms): 310 s on 16 vCPUs (AMD EPYC).", "PBEsol bands with spin–orbit coupling of a bulk crystal, in VASP (2 atoms): 1,563 s on 16 vCPUs (AMD EPYC).", "PBEsol relaxation of a wire, in VASP, which ended unfinished (38 atoms): 3,616 s on 32 vCPUs (AMD EPYC).", "PBEsol relaxation of a wire, in VASP, 2 runs (38 atoms): 618 to 1,763 s each on 32 vCPUs (Intel Xeon).", "r²SCAN relaxation of a wire, in VASP, 2 runs (38 atoms): 1,167 to 2,037 s each on 32 vCPUs (AMD EPYC).", "r²SCAN single point of a wire, in VASP, 3 runs (38 atoms): 1,584 to 27,587 s each on 32 vCPUs (AMD EPYC).", "r²SCAN bands of a wire, in VASP (38 atoms): 10,428 s on 32 vCPUs (AMD EPYC).", "r²SCAN single point of a bulk crystal, in VASP (2 atoms): 24 s on 16 vCPUs (Intel Xeon).", "PBEsol bands of a wire, in VASP (38 atoms): 5,855 s on 32 vCPUs (AMD EPYC).", "PBEsol single point of a wire, in VASP (38 atoms): 804 s on 32 vCPUs (Intel Xeon).", "PBEsol single point of a bulk crystal, in VASP (2 atoms): 12 s on 16 vCPUs (Intel Xeon).", "RPBE bands of a wire, in VASP (38 atoms): 4,397 s on 32 vCPUs (AMD EPYC).", "RPBE single point of a wire, in VASP (38 atoms): 1,438 s on 32 vCPUs (AMD EPYC).", "RPBE single point of a bulk crystal, in VASP (2 atoms): 14 s on 16 vCPUs (AMD EPYC).", "PBEsol bands with spin–orbit coupling of a wire, in VASP (38 atoms): 10,779 s on 32 vCPUs (AMD EPYC)."]}